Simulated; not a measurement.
{"conductor": "Rh (fcc)", "boundary": "Σ5 (310)[001] symmetric tilt boundary", "disorientation_deg": 36.9, "guest": "Si", "series": ["The resistance that guests add to the Σ5 (310)[001] symmetric tilt boundary of Rh (fcc)", "The resistance that Si adds to conductors' grain boundaries"], "method": "Landauer transmission at zero bias between two semi-infinite perfect crystals, from plane-wave PAW DFT in our DFT code, in r²SCAN, PBEsol and LAK (the meta-GGA of Lebeda, Aschebrock and Kümmel), all on one structure. The junction's potential comes from a slab of 80 atoms, with about 15 Å or more of each crystal, k-points that span 38 Å or more, a Gaussian smearing of 0.1 eV and no search for lower electronic states. Each crystal's potential comes from a bulk run of its own. The plane waves fade out smoothly around 450 eV in r²SCAN, 360 eV in PBEsol and 570 eV in LAK. The conductance per area, G, is averaged over the electrons' energies at 300 K, with the atoms at rest, and is summed over 506 inequivalent k-points in r²SCAN, which the program refined. With G₁ and G₂ the perfect crystals' ballistic conductances, the specific resistance is 1/G − (1/G₁ + 1/G₂)/2, a formula that takes the arriving electrons' directions to be randomised. 1 fΩ m² is 10⁻¹⁵ Ω m². Those sizes and methods are of the cell with 4.38 guests per nm². The clean boundary has the same cutoffs, in its own repeat.", "structure_found_by": "The clean boundary is flat, ordered and at 0 K. 3,467 trials on interatomic potentials, ranked by the learned potential PET-MAD, proposed its forms. r²SCAN relaxed the best in a periodic bicrystal, whose boundaries are about 12 Å apart, and this is the lowest that ended soundly, or the simplest that ties with it. It was then set between two perfect crystals at r²SCAN's lattice, which were held at the offset of that bicrystal's grains, and r²SCAN relaxed the 18 Å between them again, in a slab with about 7 Å or more of each. At 1.09 guests per nm², a learned potential proposed the guest's sites, r²SCAN relaxed 8 of them, and the lowest sound one was taken. Each denser cell starts from that site in a smaller repeat, with no new search, so it needn't be the lowest form at its coverage, and whether it would form wasn't calculated. Every cell was relaxed as a bicrystal with guests at one of its two boundaries, whose grains could part and slide, and then between perfect crystals as the clean one was. The guests are an ordered array, and not a random one. The dilute guest had no moment over 0.1 μB, so no cell has spin.", "tests": "On 15 ordered grain boundaries in 11 conductors, 25 Å of each crystal in the slab changed the resistance by at most 0.5%. Relaxing a region about 10 Å thicker around each of those boundaries changed its resistance by at most 2%. As a second code, SIESTA with TBtrans repeated 200 of our smaller ordered boundaries in PBEsol, on the same structures and by the same formula. Of those, 95 had a guest, and 183 were drawn at random. It gave no result on 2 more. Our DFT code's whole resistance differed from SIESTA's by a median 1.3%, and by at most 20%. In seven null tests, in which the guest was the host's own atom in a shaken supercell, the resistance came within 1.5% of the clean boundary's, and our margin for a real change is twice that. Without the refined run, what the guests add in the main method moved by a median 0.2% of the clean boundary's resistance, and by at most 3%, in 51 cells of 19 cases. A null test at copper's coherent twin was then 3.6% off, so without that run the margin is 7% at a boundary that reflects under a tenth.", "lab_check": "We found no usable measurement of what a known amount of an impurity adds to a boundary's resistance. On elemental metals' clean boundaries this method missed its lab check, as in earlier studies, since real polycrystals resisted up to several times as much.", "the_dilute_site": {"about": "In r²SCAN, PBEsol and RPBE, on r²SCAN's structures, scaled to each method's lattice, at a fixed length and at 0 K. A negative energy favours the boundary over the guest's lowest site in the bulk. In 20 tests, twice the area moved such an energy by about 0.04 eV on average (3 to 6% of the mean size), and by 0.2 eV at most. The lab check above isn't of these energies.", "sort": "in place of Rh", "distance_from_the_boundary's_plane_A": 1.9, "segregation_energy_eV": {"r²SCAN": -0.68, "PBEsol": -0.7, "RPBE": -0.66}}, "by_coverage": [{"guests_per_nm2": 1.09, "guests'_spacing_along_their_rows_and_between_those_A": [9.7, 9.5], "doubts": ["Some of these results are doubtful; see the notes after them."], "results": {"r²SCAN": {"specific_resistance_fOhm_m2": 0.535, "conductance_per_fOhm_m2": 1.044, "perfect_crystal's_ballistic_conductance_per_fOhm_m2": 2.36, "percent_of_channels_reflected": 55.8, "program's_estimate_of_the_k_sum's_error_in_the_conductance_percent": 0.9}, "PBEsol": {"specific_resistance_fOhm_m2": 0.546, "conductance_per_fOhm_m2": 1.03, "perfect_crystal's_ballistic_conductance_per_fOhm_m2": 2.35, "percent_of_channels_reflected": 56.2, "program's_estimate_of_the_k_sum's_error_in_the_conductance_percent": 0.9}, "LAK": {"specific_resistance_fOhm_m2": 0.521, "conductance_per_fOhm_m2": 1.063, "perfect_crystal's_ballistic_conductance_per_fOhm_m2": 2.38, "percent_of_channels_reflected": 55.4, "program's_estimate_of_the_k_sum's_error_in_the_conductance_percent": 0.9}}, "clean_boundary's_specific_resistance_fOhm_m2": {"r²SCAN": 0.525, "PBEsol": 0.543, "LAK": 0.502}, "added_resistance_fOhm_m2": {"r²SCAN": 0.01, "PBEsol": 0.003, "LAK": 0.018}, "added_as_percent_of_the_clean": {"r²SCAN": 2, "PBEsol": 0, "LAK": 4}, "agreement": "The change is within our margin of 3% in some of the methods.", "in_r²SCAN": {"guest's_neighbours_within_1.25_times_its_shortest_bonds_A": {"Rh": [2.35, 2.48, 2.48, 2.5, 2.53, 2.58, 2.66, 2.66, 2.77, 2.77]}, "widening_over_the_clean_boundary_A": -0.04, "grains'_slide_from_the_start_A": 0.23, "largest_change_in_a_distance_under_3.5_A_from_the_start_A": 0.18, "guest's_Bader_charge_e": 0.9}, "notes_on_the_results": {"doubts": ["In r²SCAN and PBEsol and LAK this cell or the clean one lacks the second, refined self-consistent run, so their difference is less sure.", "In the transmission's longer slab r²SCAN leaves a force of 0.11 eV/Å on a relaxed atom."]}}, {"guests_per_nm2": 4.38, "guests'_spacing_along_their_rows_and_between_those_A": [3.8, 6.0], "doubts": ["Some of these results are doubtful; see the notes after them."], "results": {"r²SCAN": {"specific_resistance_fOhm_m2": 0.626, "conductance_per_fOhm_m2": 0.9534, "perfect_crystal's_ballistic_conductance_per_fOhm_m2": 2.36, "percent_of_channels_reflected": 59.7, "program's_estimate_of_the_k_sum's_error_in_the_conductance_percent": 0.9}, "PBEsol": {"specific_resistance_fOhm_m2": 0.634, "conductance_per_fOhm_m2": 0.9436, "perfect_crystal's_ballistic_conductance_per_fOhm_m2": 2.35, "percent_of_channels_reflected": 59.8, "program's_estimate_of_the_k_sum's_error_in_the_conductance_percent": 0.8}, "LAK": {"specific_resistance_fOhm_m2": 0.613, "conductance_per_fOhm_m2": 0.9684, "perfect_crystal's_ballistic_conductance_per_fOhm_m2": 2.38, "percent_of_channels_reflected": 59.3, "program's_estimate_of_the_k_sum's_error_in_the_conductance_percent": 0.9}}, "clean_boundary's_specific_resistance_fOhm_m2": {"r²SCAN": 0.525, "PBEsol": 0.543, "LAK": 0.502}, "added_resistance_fOhm_m2": {"r²SCAN": 0.101, "PBEsol": 0.091, "LAK": 0.11}, "added_as_percent_of_the_clean": {"r²SCAN": 19, "PBEsol": 17, "LAK": 22}, "agreement": "All 3 methods with a value have it raise the resistance, by 17% to 22%.", "in_r²SCAN": {"guest's_neighbours_within_1.25_times_its_shortest_bonds_A": {"Rh": [2.32, 2.42, 2.42, 2.47, 2.48, 2.51, 2.71, 2.71]}, "widening_over_the_clean_boundary_A": -0.19, "grains'_slide_from_the_start_A": 0.27, "largest_change_in_a_distance_under_3.5_A_from_the_start_A": 0.47, "guest's_Bader_charge_e": 1.06}, "notes_on_the_results": {"doubts": ["In r²SCAN and PBEsol and LAK this cell or the clean one lacks the second, refined self-consistent run, so their difference is less sure.", "In the transmission's longer slab r²SCAN leaves a force of 0.12 eV/Å on a relaxed atom."]}}], "the_boundary": {"about": "In r²SCAN, for the clean boundary in the periodic bicrystal. A bond joins atoms within 3.24 Å. An atom is disturbed if its neighbours lie, as a root mean square, over a tenth of the shortest bond from their places in either grain.", "lattice_constants_A": [3.801, 3.801, 3.801], "energy_J_m2": 1.458, "excess_volume_A3_per_A2": 0.35, "repeat's_area_A2": 22.8, "the_boundary's_plane_is": "a glide plane", "disturbed_atoms_per_nm2": 35.0, "net_bonds_missing_per_nm2": 26.3, "shortest_distances_A": {"bicrystal": {"Rh–Rh": 2.45}, "bulk": {"Rh–Rh": 2.69}}}, "structure_at_4.38_guests_per_nm2": {"guest's_place_among_the_atoms_between_counted_from_0": 12, "repeat_in_the_plane_A": [[3.8006, 0.0, 0.0], [0.0, 6.0093, 0.0]], "lower_crystal": {"fills_the_heights_below_A": 2.572, "vectors_A": [[-3.8006, 0.0, 0.0], [0.0, -6.0093, 0.0], [1.9003, -1.8028, 0.6009]], "atoms_A": [["Rh", -0.002, 4.52, 5.877]]}, "atoms_between_A": [["Rh", 1.899, 1.513, 2.889], ["Rh", -0.002, 5.717, 3.478], ["Rh", 1.899, 3.92, 4.067], ["Rh", -0.002, 2.117, 4.687], ["Rh", 1.899, 0.319, 5.272], ["Rh", -0.002, 4.506, 5.877], ["Rh", 1.899, 2.704, 6.459], ["Rh", -0.002, 0.921, 7.077], ["Rh", 1.899, 5.093, 7.646], ["Rh", -0.002, 3.294, 8.4], ["Rh", 1.899, 1.517, 8.944], ["Rh", -0.002, 5.731, 9.41], ["Si", 1.899, 3.837, 9.79], ["Rh", -0.002, 1.916, 11.011], ["Rh", 1.899, 0.001, 11.041], ["Rh", 1.899, 3.539, 12.095], ["Rh", -0.002, 5.38, 12.702], ["Rh", 1.899, 1.195, 13.29], ["Rh", -0.002, 2.988, 13.833], ["Rh", 1.899, 4.792, 14.478], ["Rh", -0.002, 0.597, 15.061], ["Rh", 1.899, 2.395, 15.667], ["Rh", -0.002, 4.182, 16.271], ["Rh", 1.899, 5.993, 16.859], ["Rh", -0.002, 1.781, 17.465], ["Rh", 1.899, 3.589, 18.075], ["Rh", -0.002, 5.388, 18.67], ["Rh", 1.899, 1.184, 19.267], ["Rh", -0.002, 2.987, 19.874], ["Rh", 1.899, 4.79, 20.465]], "upper_crystal": {"fills_the_heights_above_A": 20.774, "vectors_A": [[3.8006, 0.0, 0.0], [0.0, 6.0093, 0.0], [-1.9003, 1.8028, 0.6009]], "atoms_A": [["Rh", -0.002, 1.789, 17.469]]}}, "run_times": ["r²SCAN relaxation between two leads, in our DFT code (54 atoms): 8 s on one H200.", "r²SCAN relaxation of a bicrystal and its third vector, in our DFT code, 2 runs (152 atoms): 262 to 267 s each on 32 vCPUs (Intel Xeon).", "r²SCAN relaxation between two leads, in our DFT code, 2 runs (54 to 216 atoms): 86 to 370 s each on 32 vCPUs (AMD EPYC).", "r²SCAN transmission in our DFT code, 2 runs (80 to 320 atoms): 40 to 518 s each on one H100.", "PBEsol transmission in our DFT code (320 atoms): 440 s on one H100.", "LAK transmission in our DFT code, 2 runs (80 to 320 atoms): 40 to 524 s each on one H100.", "PBEsol transmission in our DFT code, 2 runs (80 atoms): 312 to 664 s each on 32 vCPUs (AMD EPYC, Intel Xeon).", "r²SCAN relaxation of a bicrystal and its third vector, in our DFT code, 2 runs (38 atoms): 18 to 217 s each on 16 vCPUs (AMD EPYC, Intel Xeon).", "r²SCAN transmission in our DFT code (80 atoms): 702 s on 32 vCPUs (AMD EPYC 9755).", "LAK transmission in our DFT code (80 atoms): 731 s on 32 vCPUs (AMD EPYC)."]}